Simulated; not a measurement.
{"formula": "Cs4NaPu3O12", "space_group": "I4/m", "property": "relaxed structure and formation energy", "method": {"name": "r²SCAN+U (U = 1 eV on Pu)", "program": "dft", "known_error": "On 18 oxides and halides of Np and Pu in our tests, each left out of the fit of its elements' energies, it missed measured formation enthalpies by 0.04 eV per atom on average, but, partly against estimated enthalpies, it put some halides 0.05 to 0.27 too low."}, "notes": ["A learned potential took the relaxation's first steps, and DFT finished it. No distortion of lower symmetry was looked for, except any that an order of spins or orbitals brings, so the crystal may be unstable against one.", "The values with spin–orbit coupling rest on a further run, with no atom moved and the spins started along c. All the others leave it out.", "The hull is built from a list of measured and predicted phases of these elements, in the same method. Most of those were relaxed by a learned potential and then loosely by DFT, which in a few left the potential's cell as it was.", "The energies of the metals with a U, and of O₂, F₂ and Cl₂, each have a shift that is fitted to measured formation enthalpies.", "The density takes Pu's mass number as 244.", "A label such as Pu1 counts that element's sites, in the structure's order.", "The formation energy is relative to bcc Cs, bcc Na, Pu's fitted energy and O₂'s fitted energy.", "Our list of phases has no other structure of this formula, so none was compared.", "The moments on plutonium are the spins alone, without the orbital moment, which opposes the spin and is usually as large or larger. The real moments on plutonium, and their order, may be quite different, or they may vanish.", "Plutonium has no stable isotope, so this crystal is radioactive.", "The formation energy isn't corrected for spin–orbit coupling.", "In our tests on NpO₂ and PuO₂, the gap in r²SCAN+U was 0.9 to 1.4 eV too narrow (against the measured gaps in McCleskey et al., J. Appl. Phys. 113, 013515, 2013).", "With spin–orbit coupling a gap in r²SCAN+U is usually too narrow, so it needn't be nearer the real one than the gap without.", "r²SCAN+U can choose the wrong magnetic order, or give one to a crystal that really has none.", "With a U, an order of the f orbitals can distort a crystal far more than it really does."], "caution": "Some of these results are doubtful; see the notes after them.", "structure": {"cell": {"a": 8.856, "c": 8.804}, "sites": [["Cs", "8f", 0.25, 0.25, 0.25], ["Na", "2a", 0, 0, 0], ["Pu", "2b", 0, 0, 0.5], ["Pu", "4c", 0, 0.5, 0], ["O", "4d", 0, 0.5, 0.25], ["O", "4e", 0, 0, 0.2884], ["O", "8h", 0.002, 0.2931, 0], ["O", "8h", 0.2607, 0.4997, 0]], "relaxed_in": "r²SCAN+U (U = 1 eV on Pu)", "before_relaxation": {"source": "a calculated one from the Alexandria database", "space_group": "Im-3m", "cell": {"a": 8.898}, "sites": [["Cs", "8c", 0.25, 0.25, 0.25], ["Na", "2a", 0, 0, 0], ["Pu", "6b", 0, 0.5, 0.5], ["O", "12d", 0.25, 0, 0.5], ["O", "12e", 0.2895, 0, 0]]}}, "values": {"formation_energy_eV_per_atom": -2.405, "energy_above_hull_meV_per_atom": 8, "band_gap_eV": 1.25, "gap_is_direct": false, "least_direct_gap_eV": 1.28, "density_g_per_cm3": 7.11, "volume_Å3_per_atom": 17.26, "magnetic_order": "ferromagnetic", "kind_of_order_is_decided_in_this_method": true, "net_moment_μB_per_formula_unit": 5.0, "band_gap_with_spin_orbit_eV": 0.92, "dimensions_of_bonding": 3, "is_polar": false, "nearest_neighbours_Å": {"Pu–O": 1.83, "Na–O": 2.54, "Cs–O": 3.12}, "neighbours": {"Cs": "12 O at 3.12 to 3.16 Å [CsO₁₂ cuboctahedron]", "Na": "6 O (2 at 2.54 and 4 at 2.60 Å) [NaO₆ octahedron]", "Pu1": "6 O (2 at 1.86 and 4 at 2.12 Å, the nearest two 180° apart) [PuO₆ octahedron, uneven bonds]", "Pu2": "6 O (2 at 1.83, 2 at 2.20 and 2 at 2.31 Å, the nearest two 180° apart) [PuO₆ octahedron, uneven bonds]", "O1 and O4": "2 Pu at 2.12 to 2.31 Å (180° apart) and 4 Cs at 3.12 to 3.13 Å", "O2 and O3": "1 Pu at 1.83 to 1.86 Å, 1 Na at 2.54 to 2.60 Å and 4 Cs at 3.13 to 3.16 Å"}, "shortest_distances_of_other_pairs_Å": {"Cs–Na": 3.83, "Cs–Pu": 3.83}, "lowest_mixture_of_other_formulas": [{"formula": "Cs2PuO4", "space_group": "I4/mmm", "share_of_atoms": 0.408, "formation_energy_eV_per_atom": -2.437, "structure_is_from": "the Materials Project"}, {"formula": "Cs2Pu2O7", "space_group": "C2/m", "share_of_atoms": 0.367, "formation_energy_eV_per_atom": -2.561, "structure_is_by_analogy": true}, {"formula": "Na2PuO4", "space_group": "Pbam", "share_of_atoms": 0.175, "formation_energy_eV_per_atom": -2.438, "structure_is_by_analogy": true}, {"formula": "CsO2", "space_group": "C2/c", "share_of_atoms": 0.05, "formation_energy_eV_per_atom": -1.056, "structure_is_from": "our own calculations"}], "energy_above_that_mixture_meV_per_atom": 8}, "notes_on_the_results": {"notes": ["The crystal's structure is within 0.1 Å of space group I4/mmm.", "The crystal's relaxation began in space group Im-3m with 20 atoms in the primitive cell, and didn't keep that symmetry.", "Through its 6 O, Na shares corners with 6 Pu. Through its 6 O, each Pu shares corners with 2 Na and 4 Pu (Pu–O–Pu 180°). That count leaves out Cs.", "Occupations of the f shells' natural orbitals, out of 1 for each spin, with U = 1 eV on Pu: Pu2, majority 0.99, 0.97, 0.62, 0.33, 0.30, 0.23, 0.17 and minority 0.49, 0.24, 0.22, 0.14 × 2, 0.07, 0.00; Pu1, majority 0.99, 0.60, 0.45 × 2, 0.26 × 2, 0.21 and minority 0.50, 0.28 × 2, 0.21 × 2, 0.18, 0.00. These 5f orbitals are found without spin–orbit coupling, which would mix them, so the real states are combinations of them.", "The electrons with a U may settle in several states, and this is the lowest that a search found in this cell. The orbitals with a U have less symmetry than the starting structure, and the atoms were free to follow.", "The band gap is indirect, from the zone-boundary point k = (0.5, 0.5, 0.5) to the zone-boundary point k = (0.5, 0, 0.5). Both edges of the gap belong to the majority spin. The least direct gap within one spin lies at the zone-boundary point k = (0.5, 0, 0.5). Here k is in the reciprocal axes of the conventional cell."]}, "run_times": {"relaxation_and_ground_state": ["The learned potential PET-OMat, first guess at the structure, which DFT may not use (20 atoms): 9 s on 4 vCPUs (AMD EPYC).", "r²SCAN+U single point, 17 runs (20 atoms): from 17 s (3×3×3 k-mesh, spin-polarised, light settings) to 8.0 min (3×3×3 k-mesh, spin-polarised) on 4 vCPUs (Intel Xeon), summing to 28 min.", "r²SCAN+U single point, 8 runs (spin-polarised): from 17 s (20 atoms, 3×3×3 k-mesh) to 49 s (40 atoms, 16 k-points, light settings) on 16 vCPUs, summing to 5.3 min.", "r²SCAN+U search for the lowest filling of the orbitals, 3 runs (20 atoms, 2×2×2 k-mesh, spin-polarised, light settings): 13 s to 8.7 min each on 4 vCPUs (Intel Xeon), summing to 16 min.", "r²SCAN+U relaxation, 8 runs (spin-polarised): from 36 s (20 atoms, 108 k-points, 2 steps) to 12 min (40 atoms, 108 k-points, 4 steps) on 16 vCPUs, summing to 29 min.", "r²SCAN+U relaxation (80 atoms, 54 k-points, spin-polarised, 3 steps): 14 min on 32 vCPUs (Intel Xeon).", "r²SCAN+U single point with band energies, 3 runs (20 atoms, spin-polarised): from 10 s (3×3×3 k-mesh, bands at 12 k-points) to 90 s (216 k-points, bands at 62 k-points) on 16 vCPUs, summing to 2.6 min.", "r²SCAN+U+SOC single point with band energies, 2 runs (20 atoms, 3×3×3 k-mesh): 79 s (bands at 12 k-points) and 8.7 min (with a search for the band edges over many further k-points) on 16 vCPUs.", "Together these used 23 vCPU-hours."]}}